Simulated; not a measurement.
{"formula": "C6H14Cl2MnN2O4", "space_group": "P2_1", "property": "effective masses", "method": {"name": "r²SCAN+rVV10 without spin–orbit coupling or phonons, as the bare bands' conductivity masses, averaged over each edge's carriers at 300 K", "program": "The DFT code and BoltzTraP2 26.3.1"}, "notes": ["A carrier's mass is the harmonic mean over directions.", "The distance to the next band is the least at one k-point, among the states within 0.1 eV of the edge.", "The moments are held in their order, which a real crystal may have lost at 300 K. Another order, even of nearly the same energy, can halve or double a heavy mass.", "Values are capped at 50 mₑ. A heavier mass is only rough, and the interpolation's noise can make it far too light.", "Coordinates of k are in the reciprocal axes of the conventional cell.", "The remaining notes are on the crystal's structure and ground state.", "Without a U, the gap in r²SCAN+rVV10 of a compound with moments on an open d shell can be several times too narrow.", "r²SCAN+rVV10 can choose the wrong magnetic order, or give one to a crystal that really has none."], "caution": "Some of these results are doubtful; see the notes after them.", "structure": {"cell": {"a": 6.235, "b": 11.425, "c": 8.156, "beta": 99.32}, "sites": [["N", "2a", 0.1287, 0, 0.3651], ["N", "2a", 0.391, 0.8729, 0.0588], ["H", "2a", -0.0133, 0.2209, 0.2044], ["H", "2a", 0.0283, 0.783, 0.5989], ["H", "2a", 0.0881, -0.0039, 0.2396], ["H", "2a", 0.173, 0.1319, 0.0141], ["H", "2a", 0.2583, 0.7858, 0.7583], ["H", "2a", 0.266, 0.9585, 0.4224], ["H", "2a", 0.2674, 0.5636, 0.7504], ["H", "2a", 0.2432, 0.9116, 0.0271], ["H", "2a", 0.266, 0.0708, 0.7111], ["H", "2a", 0.2562, 0.2564, 0.7871], ["H", "2a", 0.3223, 0.2541, 0.1031], ["H", "2a", 0.4155, 0.7124, 0.5496], ["H", "2a", 0.4539, 0.1168, 0.095], ["H", "2a", 0.5225, 0.9067, 0.0166], ["Mn", "2a", 0.2766, 0.549, 0.2881], ["C", "2a", 0.0054, 0.5512, 0.5485], ["C", "2a", 0.1184, 0.734, 0.7028], ["C", "2a", 0.1968, 0.6175, 0.6441], ["C", "2a", 0.3308, 0.1753, 0.0293], ["C", "2a", 0.3847, 0.2028, 0.8581], ["C", "2a", 0.4007, 0.768, 0.13], ["O", "2a", 0.0231, 0.0507, 0.6079], ["O", "2a", 0.2423, 0.7231, 0.1811], ["O", "2a", 0.3518, 0.6336, 0.5363], ["O", "2a", 0.4091, 0.0967, 0.7707], ["Cl", "2a", 0.1228, 0.4618, 0.0219], ["Cl", "2a", 0.421, 0.3721, 0.4465]], "relaxed_in": "r²SCAN+rVV10", "starting_structure": "a measured one from the Crystallography Open Database"}, "values": {"electron_mass_mₑ": 19, "electron_masses_by_direction_mₑ": {"at 12° from [10−1]": 9.6, "at 3° from [101]": 18, "along b": "over 50"}, "electron_density_of_states_mass_mₑ": 9.2, "effective_density_of_conduction_states_at_300_K_per_cm3": 6.9e+20, "conduction_bottom_at": "zone-boundary point k = (0.5, 0, 0)", "distance_to_the_next_conduction_band_of_its_spin_eV": 0.03, "hole_mass_mₑ": "over 50", "hole_masses_by_direction_mₑ": {"at 13° from [10−1]": "over 50", "along b": "over 50", "at 21° from the normal to the bc plane": "over 50"}, "hole_density_of_states_mass_mₑ": 21, "effective_density_of_valence_states_at_300_K_per_cm3": 2.5e+21, "valence_top_at": "Γ", "distance_to_the_next_valence_band_of_its_spin_eV": 0.12}, "ground_state": {"method": "r²SCAN+rVV10", "program": "dft", "energy_above_hull_meV_per_atom": 132, "magnetic_order": "antiferromagnetic", "kind_of_order_is_decided_in_this_method": false}, "notes_on_the_results": {"notes": ["Electrons, whose edge lies at the zone-boundary point k = (0.5, 0, 0): 9.62 mₑ at 12° from [10−1], 18.4 at 3° from [101] and 490 along b, with a harmonic mean of 18.7. Their density-of-states mass, with all bands and valleys, is 9.15 mₑ. At the edge's own wavevector, the next band of its spin lies 0.12 eV higher. Among the states within 0.1 eV of the edge, that vertical distance falls to about 0.03 eV.", "The valence band comes within 0.02 eV of its top at the zone-boundary point k = (0.5, 0, 0) too.", "Holes, whose edge lies at Γ: 260 mₑ at 13° from [10−1], 350 along b and 1500 at 21° from the normal to the bc plane, with a harmonic mean of 410. Their band comes within 0.02 eV of that edge at the zone-boundary point k = (0.5, 0, 0), where the gap counts as direct. Their density-of-states mass, with all bands and valleys, is 21.4 mₑ. At the edge's own wavevector, the next band of its spin lies 0.23 eV lower. Among the states within 0.1 eV of the edge, that vertical distance falls to about 0.12 eV.", "The remaining notes are on the crystal's structure and ground state.", "The magnetic order is undecided, since the lowest states are too close to rank with confidence.", "The gap depends on the order: in r²SCAN+rVV10 and on the same k-points, another state, with a net moment of 5.0 μB per formula unit, has a gap that is 0.07 eV narrower."], "on_the_method": {"known_error": "We have no test on magnets or on crystals of molecules or on bands as narrow as its electrons' and holes', whose masses depend strongly on the functional, and whose real carriers often hop as small polarons."}}, "run_times": {"this_property": ["r²SCAN+rVV10 single point with band energies, 4 runs (58 atoms, 72 k-points, spin-polarised): from 2.0 min (bands at 55 k-points) to 5.5 min (bands at 320 k-points) on 16 vCPUs (Intel Xeon), summing to 16 min.", "BoltzTraP2, band interpolation and Boltzmann transport (58 atoms, 14 bands, 83 irreducible k-points): 5 s on 4 vCPUs (AMD EPYC).", "Together these used 4.2 vCPU-hours."]}}